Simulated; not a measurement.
{"step": "SiCl* + H* → HCl* + Si*", "covered_by": "Si*, 9 in the cell, or 7.3 a nm²", "face": "tetragonal MoSi₂(112)", "about": "Part of a network of reactions for the thermal atomic layer deposition of MoSi2 on itself. The slab was cut from the crystal at rev-vdW-DF2's lattice (a = 3.215, c = 7.867 Å), and is 8.3 Å thick, with its lowest 57% of atoms held and Si outermost. In rev-vdW-DF2 it had the lowest surface energy of 19 endings of 9 low-index faces that aren't polar, each in its smallest cell, at chemical potentials midway between those of the film's equilibria with its two neighbouring solids. In rev-vdW-DF2's tests of this slab with Cl, CO and an adatom, a finer k-mesh than the energies' moved an energy of adsorption by up to 0.02 eV (1.8%), a wider cell (where the site was the same) by 0.03 eV (2.3%), and more held layers by 0.09 eV (7.4%), where the percentages are of those energies' mean size. Its outer atoms shift off their symmetric places, in patterns that lie within 0.02 eV a cell of one another. The film is taken to be this form of the crystal, though it may grow in another, or be amorphous.", "method": "Plane-wave PAW DFT in our DFT code. rev-vdW-DF2 made the structures and vibrations, from starts that learned potentials proposed, and r²SCAN+rVV10, optB88-vdW and RPBE are single points on those structures. optB88-vdW is close kin to rev-vdW-DF2, so their agreement shows little. RPBE has no dispersion, so it binds large fragments too weakly, to the slab and to each other. A star marks what is adsorbed. Energies are electronic, with no zero-point energy unless they say so. PET-MAD ran with D3 dispersion. The slab is Mo24Si60, with its lowest 48 atoms held, in a cell of 1.24 nm² by 25 Å, with a dipole correction. Its k-mesh is 2×2 shifted for structures and 3×3 for energies, which are extrapolated from a Gaussian smearing of 0.2 eV. Each energy had a search for lower electronic states. rev-vdW-DF2's also tested for a magnet, and the other methods have spin only where it found one. In a bond or a structure the slab's atoms are marked (s) and the layer's (l), and z is from the slab's highest atom under the layer alone. Atoms count as bonded within 1.22 times the sum of their covalent radii plus 0.1 Å, and hollows of different stacking aren't told apart. Wavenumbers are with the slab held still, so by the reduced mass the stretch of a bond to one of its atoms is too low, by up to about half where that atom is much the lighter. The layer is held still too, so the stretch of a heavy atom's bond to one of its light atoms can be several times too low. The layer serves as the surface. Its atoms stay near their places in the lowest arrangement found in which all touch the slab, and none of the slab's moves by over about 1.8 Å. Each energy is taken against that layer alone. Whatever the equation names is added to the whole layer. Whether such a layer would form, or last at a process's temperature, isn't tested here. Each reactant and product is at its lowest found, in a cell of its own with the whole layer.", "the_layer_alone_in_rev-vdW-DF2": {"copies_by_their_bonds": {"Si to 1 Mo and 3 Si": 4, "Si to 1 Mo and 1 Si": 2, "Si to 1 Mo and 2 Si": 2, "Si to 2 Mo and 5 Si": 1}, "contacts_of_bonding_length_between_copies": {"Si–Si": 6}, "it_rebuilds_the_face": "It moves atoms of the slab by up to about 1.8 Å."}, "search": "The learned potential PET-MAD began 18 scans and 40 guesses with the bonds half made, and refined the lowest. DFT tried 3 of its lowest paths, and a lower one may exist. Moves between sites are taken to be faster than the step.", "known_errors": ["Against 15 barriers of small molecules on Ru, Rh, Ir and NiAl, derived from measurements (three are those of functionals that match molecular beams, one of them RPBE), the mean absolute error was 0.41 eV (46% of the mean size) in rev-vdW-DF2, 0.50 (55%) in r²SCAN+rVV10, 0.35 (39%) in optB88-vdW and 0.16 (18%) in RPBE. On average rev-vdW-DF2 put the 7 from the gas 0.56 eV (77%) too low, the 5 splittings on the surface 0.29 eV (31%) too low and the 3 recombinations 0.28 eV (22%) too high. In rev-vdW-DF2, 29 differences between them of over 0.2 eV (0.87 on average) were 58% off, and 86% had the right sign. So rev-vdW-DF2 missed our pass mark (0.2 eV and 25%, with differences under 50% off and 85% right in sign). RPBE met it. Trends between faces are barely tested. No measured case had a halogen, a precursor or a large ligand, or was on Mo or a silicide.", "That check is of clean faces. Among spectators only two values were checked, water's binding among O on Ru and CO's barrier to burning among O on Rh (with 0.44 of a layer, against the measured 0.5), and the mean absolute error was 0.18 eV (20% of the mean size) in rev-vdW-DF2, 0.33 (37%) in r²SCAN+rVV10, 0.18 (21%) in optB88-vdW and 0.27 (30%) in RPBE. These are too few for a pass.", "A lower arrangement may exist. A fragment that is no step's reactant has seldom had such a start.", "Of 161 random states and tops on covered faces, a search twice as long from another seed found one lower by over 0.1 eV for 29 (18%), by 1.12 eV at most, and only a higher one for 25. It found one for 1 of the 2 that had none.", "In 14 random cases with no spin in the narrower cells, VASP's r²SCAN+rVV10 gave the saddles' heights over their two ends within 0.008 eV of this program's on average (1.0% of their mean size), and 0.04 eV at worst."], "outcome": "The top is a saddle that was converged on DFT's forces, with a negative curvature along its mode. DFT relaxations from its two sides gave the structures before and after it. Those could stop at 0.05 eV/Å, so either may be a shelf and no true minimum.", "top_above_the_reactants_eV": {"covered": {"rev-vdW-DF2": 1.85, "r²SCAN+rVV10": 2.29, "optB88-vdW": 2.01, "RPBE": 1.93, "range": "0.44 eV, 22% of their mean size (0.44 eV without RPBE)"}, "clean": {"rev-vdW-DF2": 1.51, "r²SCAN+rVV10": 1.8, "optB88-vdW": 1.54, "RPBE": 1.46}}, "top_above_the_products_eV": {"covered": {"rev-vdW-DF2": 0.49, "r²SCAN+rVV10": 0.66, "optB88-vdW": 0.46, "RPBE": 0.37, "range": "0.29 eV, 59% of their mean size (0.20 eV without RPBE)"}, "clean": {"rev-vdW-DF2": 0.35, "r²SCAN+rVV10": 0.42, "optB88-vdW": 0.35, "RPBE": 0.35}}, "reaction_energy_eV": {"covered": {"rev-vdW-DF2": 1.37, "r²SCAN+rVV10": 1.63, "optB88-vdW": 1.55, "RPBE": 1.56, "range": "0.26 eV, 17% of their mean size (0.26 eV without RPBE)", "signs": "agree"}, "clean": {"rev-vdW-DF2": 1.16, "r²SCAN+rVV10": 1.39, "optB88-vdW": 1.19, "RPBE": 1.12}}, "rise_of_the_top_from_the_clean_face_eV": {"rev-vdW-DF2": 0.51, "r²SCAN+rVV10": 0.51, "optB88-vdW": 0.55, "RPBE": 0.62, "range": "0.11 eV, 20% of their mean size (0.04 eV without RPBE)", "signs": "agree"}, "rates": {"about": "By transition-state theory, at kT/h over the highest in free energy of the top and the two sides, with no tunnelling, diffusion or count of equivalent paths. Where two fragments meet, a constant is per site, and is to be multiplied by both coverages. The adsorbate's atoms vibrate harmonically on a rigid slab, with imaginary modes and those under 50 cm⁻¹ raised to that, which understates the entropy of what is loosely bound. They leave out the layer's own vibrations and the entropy of its arrangements.", "°C": [200, 300, 400], "forward": {"rev-vdW-DF2_zero_point_change_to_the_top_eV": -0.13, "rev-vdW-DF2_prefactor_over_the_top_at_300_°C_per_s": "1.5e+13", "log10_rate_constant_per_s": {"rev-vdW-DF2": [-5.3, -2.0, 0.3], "r²SCAN+rVV10": [-9.9, -5.8, -2.9], "optB88-vdW": [-7.0, -3.4, -0.8], "RPBE": [-6.1, -2.7, -0.2], "range": [4.6, 3.8, 3.2], "range_without_RPBE": [4.6, 3.8, 3.2]}}, "backward": {"rev-vdW-DF2_zero_point_change_to_the_top_eV": -0.07, "rev-vdW-DF2_prefactor_over_the_top_at_300_°C_per_s": "2.1e+12", "log10_rate_constant_per_s": {"rev-vdW-DF2": [7.8, 8.6, 9.2], "r²SCAN+rVV10": [6.0, 7.2, 8.0], "optB88-vdW": [8.1, 8.9, 9.4], "RPBE": [9.1, 9.7, 10.1], "range": [3.1, 2.5, 2.1], "range_without_RPBE": [2.1, 1.7, 1.4]}}}, "in_rev-vdW-DF2": {"apart": {"SiCl*": "Si to 3 Si", "H*": "H to 1 Si", "HCl*": "no bond to the slab", "Si*": "Si to 1 Mo and 4 Si"}, "along_the_path": {"before": {"eV_against_the_top_on_the_structures_mesh": -1.15, "parting_Si1–Cl2_Å": 2.1, "forming_Cl2–H3_Å": 4.35, "bonded": "Si to 3 Si; H to 1 Si"}, "top": {"eV_against_the_top_on_the_structures_mesh": 0.0, "parting_Si1–Cl2_Å": 2.83, "forming_Cl2–H3_Å": 1.62, "bonded": "Si to 1 Mo and 4 Si; H to 1 Si"}, "after": {"eV_against_the_top_on_the_structures_mesh": -0.3, "parting_Si1–Cl2_Å": 4.17, "forming_Cl2–H3_Å": 1.32, "bonded": "Si to 1 Mo and 4 Si"}}, "at_the_top": {"bonds_to_the_slab_Å": {"Si1–Si(l)": [2.45, 2.54], "Si1–Si(s)": [2.5, 2.84], "Si1–Mo(s)": [2.99], "H3–Si(l)": [1.74]}, "own_bonds_Å": {"Cl2–H3": 1.62}, "bader_charge_e": -0.24, "bader_charges_e": {"Si1": 0.22, "Cl2": -0.48, "H3": 0.02}, "work_function_eV": {"the_layer_alone": 4.63, "with_it": 5.1}, "wavenumbers_cm-1": "525i 21 109 143 198 263 310 652 777", "structure_Å": "Si1 0.00 0.00 0.97; Cl2 -0.11 1.46 3.40; H3 -0.92 2.14 2.17; Mo(s) 0.40 -1.05 -1.80; Si(s) -0.42 1.40 -1.06; Si(s) 2.36 0.34 -0.57; Si(l) -2.34 -0.30 0.03; Si(l) 0.73 -2.32 0.67; Si(l) -1.77 2.79 0.79"}}, "notes": ["The equation's Si* is a further atom on the whole layer, which is often bound more weakly than the layer's own, and its coverage isn't the layer's."], "doubts": ["Some of these results are doubtful; see the notes after them."], "notes_on_the_results": {"doubts": ["SiCl* moves an atom of the slab or the layer by 1.12 Å, so it doesn't simply lie on the face as that was cut.", "SiCl* on the clean face moves distant atoms of the slab by up to 0.44 Å, so its energy may include a change of the face itself.", "H* moves an atom of the slab or the layer by 1.0 Å, so it doesn't simply lie on the face as that was cut.", "Si* moves distant atoms of the slab or the layer by up to 0.93 Å, so its energy may include a change of the face itself.", "The top moves distant atoms of the slab or the layer by up to 0.9 Å, so its energy may include a change of the face itself.", "The clean face's top moves distant atoms of the slab by up to 0.43 Å, so its energy may include a change of the face itself."]}, "run_times": ["a search for a fragment's layers with the learned potential PET-MAD (113 atoms): 2,237 s on 16 vCPUs (AMD EPYC).", "anneals by molecular dynamics, and relaxations with a learned potential, and not DFT (93 atoms): 83 s on one shared H100.", "relaxations with a learned potential, and not DFT (93 atoms): 1 s on one shared H100.", "rev-vdW-DF2 relaxation of a slab in our DFT code, 5 runs (93 atoms): 57 to 94 s each on 16 vCPUs (AMD EPYC, Intel Xeon).", "rev-vdW-DF2 single point on a slab in our DFT code, with a search for lower electronic states, 5 runs (93 to 96 atoms): 21 to 279 s each on 16 vCPUs (AMD EPYC, Intel Xeon).", "a search for a fragment's poses with the learned potential PET-MAD (95 atoms): 152 s on 16 vCPUs (AMD EPYC).", "a search for a step's saddles with the learned potential PET-MAD (96 atoms): 1,868 s on 16 vCPUs (AMD EPYC).", "rev-vdW-DF2 search for a saddle and its ends in our DFT code, with the learned potential PET-MAD choosing the steps (96 atoms): 2,180 s on 16 vCPUs (Intel Xeon).", "r²SCAN+rVV10 single point on a slab in our DFT code, with a search for lower electronic states, 3 runs (93 to 96 atoms): 89 to 116 s each on 16 vCPUs (AMD EPYC, Intel Xeon).", "optB88-vdW single point on a slab in our DFT code, with a search for lower electronic states, 3 runs (93 to 96 atoms): 38 to 54 s each on 16 vCPUs (AMD EPYC).", "RPBE single point on a slab in our DFT code, with a search for lower electronic states, 3 runs (93 to 96 atoms): 24 to 32 s each on 16 vCPUs (AMD EPYC).", "rev-vdW-DF2 force constants of an adsorbate by finite differences in our DFT code (96 atoms): 290 s on 16 vCPUs (Intel Xeon)."]}